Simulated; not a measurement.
{"formula": "Cs3CdBr5", "space_group": "I4/mcm", "property": "spin–orbit splittings at the band edges", "method": {"name": "r²SCAN with spin–orbit coupling", "program": "dft", "known_error": "In our tests on 11 semiconductors with no atom heavier than tellurium, r²SCAN's split-off energies were typically 5% under the measured ones (in Carrier and Wei, arXiv:cond-mat/0403409), while its gaps are usually too narrow, and its spin splittings have had only one test against measurement (Sakano et al., arXiv:1205.3005)."}, "notes": ["The bands, and so the gap, were made self-consistent with spin–orbit coupling, with no atom moved.", "The crystal has an inversion, which with time reversal keeps every level twofold, so no band's spins are split.", "The remaining notes are on the crystal's structure and ground state.", "The gap of a halide in r²SCAN+rVV10 is typically 25 to 35% too narrow, by our tests."], "structure": {"cell": {"a": 9.419, "c": 15.826}, "sites": [["Cs", "4a", 0, 0, 0.25], ["Cs", "8h", 0.1526, 0.6526, 0], ["Cd", "4b", 0, 0.5, 0.25], ["Br", "4c", 0, 0, 0], ["Br", "16l", 0.155, 0.655, 0.3489]], "relaxed_in": "r²SCAN+rVV10", "starting_structure": "a measured one from the Crystallography Open Database"}, "values": {"r²SCAN_gap_without_the_coupling_eV": 3.71, "r²SCAN_gap_with_the_coupling_eV": 3.58, "valence_top_at": "Γ", "conduction_bottom_at": "Γ", "valence_spin_splitting_meV": 0, "valence_spin_splitting_coefficient_α_eV_Å": 0, "conduction_spin_splitting_meV": 0, "conduction_spin_splitting_coefficient_α_eV_Å": 0}, "ground_state": {"method": "r²SCAN+rVV10", "program": "dft", "energy_above_hull_meV_per_atom": 12, "magnetic_order": "none"}, "notes_on_the_results": {"notes": ["Without the coupling, neither edge is a threefold level that lies clear of the other bands, so no split-off energy is given."]}, "run_times": {"this_property": ["r²SCAN single point, 2 runs (18 atoms): 13 s (16 k-points) and 20 s (75 k-points) on 4 vCPUs (AMD EPYC).", "r²SCAN single point with band energies, 2 runs (18 atoms, 16 k-points): 9 s (bands at 17 k-points) and 11 s (bands at 31 k-points) on 16 vCPUs (AMD EPYC).", "r²SCAN+SOC single point with band energies (18 atoms, 16 k-points, with a search for the band edges over many further k-points): 28 s on 16 vCPUs (AMD EPYC).", "Together these used 15 vCPU-minutes."]}}